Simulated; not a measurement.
{"material": "WNi₄ on N-terminated diamond(111)", "family": "contacts to diamond", "design": {"semiconductor": "diamond", "face": "(111)", "contact": "WNi4", "termination": "N"}, "name": "WNi₄ on N-terminated diamond(111)", "semiconductor": "diamond", "semiconductor_face": "(111)", "contact": "WNi4", "contact_structure": "relaxed from COD 1523560", "contact_space_group": "I4/m", "spin": "none, so any magnetic order is left out", "terminating_element": "N", "segregated_element": null, "method": "Periodic cells of alternating semiconductor and contact, each with two interfaces and its own orientation of the contact, which takes the strain. The learned potential PET-MAD chose each cell's endings and arrangement. Our DFT code then relaxed all but the semiconductor's middle in r²SCAN (PAW, 480 eV). A barrier joins r²SCAN's Fermi level to the bulk's HSE06 band edges through the electrostatic potential in that middle, with spin–orbit coupling in the valence edge. It and the interface energy are means of the cell's two interfaces. The interface energy is against the bulk semiconductor and the strained contact, whose strain energy is the learned potential's, at the chemical potentials given, which are in the middle of any range that is left free, and against the pure element for any added atoms. That with no reservoir has each cell at the potentials that favour it least, of those that the two crystals allow. A relaxation has settled once its forces are under 0.12 eV/Å and the next step promises under 0.03 eV, or once they are under 0.35 eV/Å and two steps have gained under 0.03 eV.", "check_against_measurements": {"summary": "This method failed its comparison with measurements on such contacts. Against published hole barriers of 38 contacts on bare or terminated diamond, it was 0.62 eV off (root mean square), and 0.31 eV too high on average. The difference between two contacts or terminations was 0.66 eV off, which ties with the 0.67 eV of predicting none. Compounds and interface energies are unchecked. That comparison came before terminated faces were made to keep their order, and a rerun of most of those cases was no better. The calculated gap is 5.30 eV, against a measured 5.47 (as quoted by Baumann and Nemanich, Journal of Applied Physics 83, 2072, 1998). So these values are this method's, and aren't known to be a real contact's.", "properties": {}}, "notes": ["every interface is clean and at 0 K; the search lets the outer 3 to 4 Å of each crystal mix, which for a reactive metal can take up most or all of the contact, as that may be only 11 Å thick", "the search is short and can miss the lowest arrangement, and the barriers have no image lowering or band bending", "the k-mesh is shifted to leave out the zone's centre, so states at a band's very edge aren't sampled; a negative barrier means that the Fermi level lies in the band, and its size is rough", "VASP supplied the band edges' small steps from the k-mesh to the true extrema, and the spin–orbit shift", "each face has one terminating atom for each of its outer atoms, and the search favoured arrangements that keep that layer on it under the contact"], "electron_barrier_eV": 0.66, "hole_barrier_eV": 4.64, "hse06_band_gap_eV": 5.3, "interface_energy_J_per_m2": 5.53, "interface_energy_with_no_reservoir_J_per_m2": 5.53, "values_are": "means over the cells", "cells_without_a_result": 0, "barrier_standard_error_eV": 0.12, "barrier_standard_error_is": "from the 0.17 eV by which such a contact's cells usually scatter", "chemical_potentials_against_the_elements_eV": {"C": 0.0, "W": -0.15, "Ni": -0.04}, "cells": [{"contact_face": "(121)", "contact_strains_percent": [0.5, -0.9], "area_angstrom2": 27.4, "formula": "C80N10Ni28W7", "electron_barrier_eV": 0.73, "hole_barrier_eV": 4.56, "interface_energy_J_per_m2": 5.53, "k_mesh": [6, 4, 1], "largest_force_eV_per_angstrom": 0.301, "relaxation_settled": true, "thickest_mixed_layer_angstrom": 0.0, "contact_atoms": 35, "contact_atoms_over_3.6_angstrom_from_the_semiconductors": 25, "structure_from_the_learned_potential": {"lattice_angstrom": [[0.0, 4.361, 0.0], [-6.294, -2.18, 0.0], [1.392, 2.274, 33.708]], "species": ["Ni", "Ni", "Ni", "W", "Ni", "W", "Ni", "Ni", "Ni", "Ni", "N", "N", "N", "N", "N", "C", "C", "C", "C", "C", "C", "C", "C", "C", "C", "C", "C", "C", "C", "C", "C", "C", "C", "C", "C", "C", "C", "C", "C", "C", "C", "C", "C", "C", "C", "C", "C", "C", "C", "C", "C", "C", "C", "C", "C", "C", "C", "C", "C", "C", "C", "C", "C", "C", "C", "C", "C", "C", "C", "C", "C", "C", "C", "C", "C", "C", "C", "C", "C", "C", "C", "C", "C", "C", "C", "C", "C", "C", "C", "C", "C", "C", "C", "C", "C", "N", "N", "N", "N", "N", "Ni", "Ni", "Ni", "Ni", "W", "Ni", "W", "Ni", "Ni", "Ni", "Ni", "Ni", "W", "Ni", "Ni", "Ni", "Ni", "W", "Ni", "Ni", "Ni", "Ni", "W", "Ni", "Ni"], "cartesian_positions_angstrom": [[-3.79, 2.146, -12.729], [-2.553, 0.001, -12.738], [-1.26, 2.142, -12.737], [-0.004, 4.329, -12.711], [-5.049, -0.03, -12.685], [-2.514, 2.917, -10.834], [-5.036, -1.465, -10.656], [-0.004, 2.905, -10.657], [-1.26, 0.728, -10.63], [-3.759, 0.73, -10.623], [-3.768, 0.726, -8.476], [-2.509, 2.909, -8.475], [-5.023, -1.454, -8.479], [0.008, 2.909, -8.47], [-1.25, 0.728, -8.471], [0.012, 1.457, -7.942], [-5.028, 1.455, -7.949], [-3.774, -0.723, -7.932], [-1.243, 3.64, -7.937], [-2.507, 1.449, -7.934], [-6.281, -0.723, -6.414], [-1.25, 3.627, -6.416], [-3.771, -0.716, -6.408], [-5.02, 1.459, -6.423], [-2.506, 1.45, -6.411], [-2.504, -0.004, -5.903], [-1.248, 2.179, -5.9], [-5.028, 0.012, -5.901], [-3.761, 2.186, -5.907], [0.008, 4.361, -5.904], [-2.524, -0.001, -4.361], [-3.776, 2.182, -4.358], [-1.253, 2.182, -4.358], [-6.294, 2.183, -4.355], [-5.032, 0.002, -4.36], [-5.033, -1.448, -3.849], [-2.514, 2.907, -3.851], [-3.776, 0.728, -3.848], [0.006, 2.906, -3.848], [-1.264, 0.729, -3.851], [-5.036, -1.454, -2.313], [-2.518, 2.907, -2.313], [-3.777, 0.727, -2.313], [0.0, 2.907, -2.313], [-1.259, 0.727, -2.313], [-3.777, -0.727, -1.799], [-1.259, 3.634, -1.799], [-2.518, 1.454, -1.799], [-5.036, 1.454, -1.799], [0.0, 1.454, -1.799], [-3.777, -0.727, -0.257], [-1.259, 3.634, -0.257], [-2.518, 1.454, -0.257], [-5.036, 1.454, -0.257], [0.0, 1.454, -0.257], [-2.518, 0.0, 0.257], [0.0, 4.361, 0.257], [-1.259, 2.18, 0.257], [-3.777, 2.18, 0.257], [-5.036, 0.0, 0.257], [-2.518, 0.0, 1.799], [0.0, 4.361, 1.799], [-1.259, 2.18, 1.799], [-3.777, 2.18, 1.799], [-5.036, 0.0, 1.799], [-1.259, 0.727, 2.313], [-5.036, -1.454, 2.313], [0.0, 2.907, 2.313], [-2.518, 2.907, 2.313], [-3.777, 0.727, 2.313], [-1.26, 0.736, 3.851], [-5.039, -1.449, 3.852], [-0.001, 2.912, 3.847], [-2.515, 2.911, 3.852], [-3.78, 0.726, 3.848], [-5.037, 1.454, 4.356], [-1.257, 3.642, 4.359], [-0.002, 1.463, 4.362], [-2.523, 1.454, 4.357], [-3.776, -0.725, 4.358], [-5.03, 1.446, 5.9], [-1.258, 3.635, 5.908], [-6.289, -0.728, 5.907], [-2.522, 1.456, 5.902], [-3.773, -0.726, 5.902], [-5.029, -0.006, 6.413], [-1.258, 2.178, 6.41], [-6.286, -2.183, 6.411], [-3.78, 2.184, 6.411], [-2.519, 0.003, 6.412], [-5.03, 0.006, 7.936], [-3.763, 2.18, 7.936], [0.0, -0.005, 7.935], [-1.253, 2.178, 7.937], [-2.51, -0.002, 7.942], [-6.291, 0.722, 8.474], [-3.768, 0.726, 8.485], [-5.031, -1.453, 8.48], [-2.51, 2.905, 8.483], [-1.255, 0.728, 8.47], [-3.794, 0.727, 10.61], [-6.292, 0.731, 10.62], [-2.517, 2.922, 10.645], [-1.254, 0.734, 10.648], [-5.036, -1.462, 10.832], [-2.502, 1.488, 12.678], [-1.251, 3.668, 12.703], [-4.995, 1.45, 12.732], [-6.293, -0.685, 12.731], [-3.758, -0.691, 12.724], [-6.255, -2.146, 14.776], [-4.993, 0.022, 14.792], [-3.727, 2.211, 14.8], [-2.47, 0.051, 14.781], [-1.211, 2.218, 14.789], [-2.458, 2.963, 16.843], [-1.192, 0.773, 16.838], [-6.226, 0.775, 16.851], [-4.968, -1.403, 16.864], [-3.699, 0.765, 16.858], [-4.946, 1.51, 18.913], [-3.689, -0.68, 18.92], [-2.431, 1.518, 18.902], [-1.166, 3.71, 18.91], [-6.197, -0.668, 18.925]]}, "structure_relaxed_in_r2scan": {"lattice_angstrom": [[0.0, 4.361, 0.0], [-6.294, -2.18, 0.0], [1.465, 2.306, 33.835]], "species": ["Ni", "Ni", "Ni", "W", "Ni", "W", "Ni", "Ni", "Ni", "Ni", "N", "N", "N", "N", "N", "C", "C", "C", "C", "C", "C", "C", "C", "C", "C", "C", "C", "C", "C", "C", "C", "C", "C", "C", "C", "C", "C", "C", "C", "C", "C", "C", "C", "C", "C", "C", "C", "C", "C", "C", "C", "C", "C", "C", "C", "C", "C", "C", "C", "C", "C", "C", "C", "C", "C", "C", "C", "C", "C", "C", "C", "C", "C", "C", "C", "C", "C", "C", "C", "C", "C", "C", "C", "C", "C", "C", "C", "C", "C", "C", "C", "C", "C", "C", "C", "N", "N", "N", "N", "N", "Ni", "Ni", "Ni", "Ni", "W", "Ni", "W", "Ni", "Ni", "Ni", "Ni", "Ni", "W", "Ni", "Ni", "Ni", "Ni", "W", "Ni", "Ni", "Ni", "Ni", "W", "Ni", "Ni"], "cartesian_positions_angstrom": [[-3.806, 2.136, -12.797], [-2.56, -0.004, -12.795], [-1.275, 2.158, -12.797], [-0.02, 4.331, -12.774], [-5.067, -0.032, -12.756], [-2.525, 2.898, -10.928], [-5.061, -1.457, -10.723], [-0.008, 2.909, -10.702], [-1.263, 0.721, -10.707], [-3.779, 0.722, -10.664], [-3.779, 0.696, -8.517], [-2.541, 2.884, -8.499], [-5.06, -1.462, -8.478], [-0.004, 2.958, -8.499], [-1.26, 0.724, -8.466], [-0.012, 1.393, -7.944], [-5.081, 1.481, -7.958], [-3.786, -0.742, -7.969], [-1.22, 3.667, -7.953], [-2.534, 1.454, -7.964], [-6.306, -0.737, -6.42], [-1.262, 3.634, -6.423], [-3.788, -0.731, -6.431], [-5.056, 1.448, -6.424], [-2.533, 1.451, -6.429], [-2.528, -0.005, -5.917], [-1.27, 2.179, -5.914], [-5.046, -0.004, -5.914], [-3.793, 2.174, -5.917], [-0.012, 4.357, -5.898], [-2.518, -0.0, -4.369], [-3.779, 2.18, -4.368], [-1.263, 2.18, -4.367], [-6.295, 2.179, -4.358], [-5.039, -0.002, -4.368], [-5.038, -1.453, -3.852], [-2.52, 2.908, -3.854], [-3.78, 0.724, -3.858], [-0.003, 2.905, -3.854], [-1.26, 0.727, -3.853], [-5.036, -1.454, -2.313], [-2.518, 2.907, -2.313], [-3.777, 0.727, -2.313], [0.0, 2.907, -2.313], [-1.259, 0.727, -2.313], [-3.777, -0.727, -1.799], [-1.259, 3.634, -1.799], [-2.518, 1.454, -1.799], [-5.036, 1.454, -1.799], [0.0, 1.454, -1.799], [-3.777, -0.727, -0.257], [-1.259, 3.634, -0.257], [-2.518, 1.454, -0.257], [-5.036, 1.454, -0.257], [0.0, 1.454, -0.257], [-2.518, 0.0, 0.257], [0.0, 4.361, 0.257], [-1.259, 2.18, 0.257], [-3.777, 2.18, 0.257], [-5.036, 0.0, 0.257], [-2.518, 0.0, 1.799], [0.0, 4.361, 1.799], [-1.259, 2.18, 1.799], [-3.777, 2.18, 1.799], [-5.036, 0.0, 1.799], [-1.259, 0.727, 2.313], [-5.036, -1.454, 2.313], [0.0, 2.907, 2.313], [-2.518, 2.907, 2.313], [-3.777, 0.727, 2.313], [-1.262, 0.729, 3.852], [-5.036, -1.451, 3.854], [-0.001, 2.907, 3.854], [-2.52, 2.908, 3.852], [-3.777, 0.728, 3.857], [-5.037, 1.456, 4.367], [-1.262, 3.636, 4.354], [-0.002, 1.452, 4.366], [-2.519, 1.456, 4.369], [-3.777, -0.726, 4.368], [-5.037, 1.453, 5.916], [-1.261, 3.632, 5.896], [-6.298, -0.73, 5.913], [-2.519, 1.452, 5.916], [-3.777, -0.726, 5.916], [-5.036, -0.003, 6.434], [-1.26, 2.186, 6.429], [-6.305, -2.185, 6.429], [-3.778, 2.179, 6.436], [-2.512, -0.002, 6.43], [-5.032, 0.002, 7.969], [-3.774, 2.194, 7.975], [-0.048, -0.042, 7.961], [-1.263, 2.238, 7.952], [-2.477, -0.03, 7.965], [-6.307, 0.723, 8.475], [-3.785, 0.755, 8.52], [-5.018, -1.429, 8.501], [-2.504, 2.915, 8.489], [-1.26, 0.67, 8.505], [-3.78, 0.733, 10.662], [-6.296, 0.733, 10.71], [-2.498, 2.911, 10.73], [-1.256, 0.726, 10.706], [-5.034, -1.444, 10.931], [-2.493, 1.486, 12.761], [-1.245, 3.664, 12.779], [-5.0, 1.458, 12.799], [-6.285, -0.704, 12.801], [-3.754, -0.682, 12.801], [-6.227, -2.134, 14.855], [-4.969, 0.039, 14.866], [-3.702, 2.222, 14.871], [-2.444, 0.055, 14.848], [-1.193, 2.227, 14.852], [-2.427, 2.982, 16.919], [-1.156, 0.795, 16.913], [-6.194, 0.79, 16.92], [-4.938, -1.395, 16.928], [-3.667, 0.779, 16.922], [-4.901, 1.534, 18.989], [-3.651, -0.655, 18.992], [-2.392, 1.539, 18.969], [-1.125, 3.722, 18.975], [-6.161, -0.646, 18.985]]}}, {"contact_face": "(121)", "contact_strains_percent": [0.5, -0.9], "area_angstrom2": 27.4, "formula": "C80N10Ni28W7", "electron_barrier_eV": 0.58, "hole_barrier_eV": 4.71, "interface_energy_J_per_m2": 5.53, "k_mesh": [6, 4, 1], "largest_force_eV_per_angstrom": 0.266, "relaxation_settled": true, "thickest_mixed_layer_angstrom": 0.0, "contact_atoms": 35, "contact_atoms_over_3.6_angstrom_from_the_semiconductors": 25, "structure_from_the_learned_potential": {"lattice_angstrom": [[0.0, 4.361, 0.0], [-6.294, -2.18, 0.0], [-0.149, -0.109, 33.718]], "species": ["Ni", "Ni", "Ni", "W", "Ni", "W", "Ni", "Ni", "Ni", "Ni", "N", "N", "N", "N", "N", "C", "C", "C", "C", "C", "C", "C", "C", "C", "C", "C", "C", "C", "C", "C", "C", "C", "C", "C", "C", "C", "C", "C", "C", "C", "C", "C", "C", "C", "C", "C", "C", "C", "C", "C", "C", "C", "C", "C", "C", "C", "C", "C", "C", "C", "C", "C", "C", "C", "C", "C", "C", "C", "C", "C", "C", "C", "C", "C", "C", "C", "C", "C", "C", "C", "C", "C", "C", "C", "C", "C", "C", "C", "C", "C", "C", "C", "C", "C", "C", "N", "N", "N", "N", "N", "Ni", "Ni", "Ni", "Ni", "W", "Ni", "W", "Ni", "Ni", "Ni", "Ni", "Ni", "W", "Ni", "Ni", "Ni", "Ni", "W", "Ni", "Ni", "Ni", "Ni", "W", "Ni", "Ni"], "cartesian_positions_angstrom": [[-1.24, 3.672, -12.734], [-2.474, 1.455, -12.745], [-3.772, -0.683, -12.743], [-5.025, 1.49, -12.717], [-6.276, -0.691, -12.69], [-2.518, 2.896, -10.842], [-5.028, -1.446, -10.664], [0.0, 2.92, -10.661], [-3.772, 0.728, -10.637], [-1.273, 0.726, -10.631], [-1.261, 0.722, -8.488], [-0.001, 2.9, -8.486], [-2.521, 2.907, -8.484], [-5.029, -1.451, -8.478], [-3.775, 0.734, -8.479], [-6.29, -0.735, -7.95], [-5.04, 1.455, -7.946], [-2.517, 1.45, -7.939], [-1.25, 3.635, -7.943], [-3.784, -0.714, -7.939], [-0.002, 1.456, -6.421], [-5.036, 1.457, -6.418], [-2.517, 1.458, -6.415], [-1.26, 3.634, -6.416], [-3.778, -0.724, -6.414], [-5.038, 0.004, -5.907], [-3.778, 2.184, -5.904], [-0.002, 0.002, -5.909], [-1.258, 2.182, -5.903], [-2.518, 0.004, -5.909], [-5.039, -0.001, -4.363], [-3.774, 2.179, -4.36], [-1.262, 2.183, -4.36], [-6.294, -2.175, -4.361], [-2.518, 0.001, -4.363], [-5.032, -1.452, -3.851], [-2.518, 2.909, -3.85], [-3.78, 0.725, -3.852], [-0.002, 2.91, -3.854], [-1.26, 0.73, -3.851], [-5.036, -1.454, -2.313], [-2.518, 2.907, -2.313], [-3.777, 0.727, -2.313], [0.0, 2.907, -2.313], [-1.259, 0.727, -2.313], [-3.777, -0.727, -1.799], [-1.259, 3.634, -1.799], [-2.518, 1.454, -1.799], [-5.036, 1.454, -1.799], [0.0, 1.454, -1.799], [-3.777, -0.727, -0.257], [-1.259, 3.634, -0.257], [-2.518, 1.454, -0.257], [-5.036, 1.454, -0.257], [0.0, 1.454, -0.257], [-2.518, 0.0, 0.257], [0.0, 4.361, 0.257], [-1.259, 2.18, 0.257], [-3.777, 2.18, 0.257], [-5.036, 0.0, 0.257], [-2.518, 0.0, 1.799], [0.0, 4.361, 1.799], [-1.259, 2.18, 1.799], [-3.777, 2.18, 1.799], [-5.036, 0.0, 1.799], [-1.259, 0.727, 2.313], [-5.036, -1.454, 2.313], [0.0, 2.907, 2.313], [-2.518, 2.907, 2.313], [-3.777, 0.727, 2.313], [-1.258, 0.729, 3.85], [-5.033, -1.458, 3.852], [0.002, 2.907, 3.854], [-2.516, 2.908, 3.85], [-3.771, 0.728, 3.853], [-1.258, 3.636, 4.361], [-2.514, 1.456, 4.365], [-5.032, 1.451, 4.358], [-3.775, -0.728, 4.359], [-6.292, -0.729, 4.36], [-2.514, 1.448, 5.91], [-5.033, 1.454, 5.903], [-1.254, 3.63, 5.908], [-3.773, -0.728, 5.904], [-6.29, -0.729, 5.905], [-3.773, 2.178, 6.413], [-6.291, 2.18, 6.415], [-5.032, 0.0, 6.414], [-1.254, 2.176, 6.415], [-2.514, -0.005, 6.418], [-3.762, 2.173, 7.937], [-5.029, 0.006, 7.941], [-0.002, -0.005, 7.944], [-2.512, -0.004, 7.948], [-1.257, 2.176, 7.945], [-2.513, 2.9, 8.477], [-3.772, 0.727, 8.478], [-5.027, -1.456, 8.482], [-6.296, 0.725, 8.486], [-1.255, 0.721, 8.491], [-6.282, 0.732, 10.617], [-3.786, 0.729, 10.625], [-2.527, 2.904, 10.649], [-1.262, 0.717, 10.65], [-5.038, -1.441, 10.837], [-1.278, 2.146, 12.679], [-2.528, -0.035, 12.707], [-3.782, 2.139, 12.735], [-5.077, 0.001, 12.74], [-0.021, 4.323, 12.728], [-3.821, -0.766, 14.781], [-5.085, 1.431, 14.797], [-0.056, 1.421, 14.804], [-1.314, 3.582, 14.785], [-2.57, 1.411, 14.793], [-1.325, 0.664, 16.848], [-2.594, 2.856, 16.842], [-3.852, 0.674, 16.855], [-5.112, -1.508, 16.868], [-0.084, 2.862, 16.864], [-5.134, -0.066, 18.918], [-0.098, 4.307, 18.926], [-1.355, 2.109, 18.905], [-2.621, -0.083, 18.914], [-3.883, 2.112, 18.931]]}, "structure_relaxed_in_r2scan": {"lattice_angstrom": [[0.0, 4.361, 0.0], [-6.294, -2.18, 0.0], [-0.171, -0.109, 33.814]], "species": ["Ni", "Ni", "Ni", "W", "Ni", "W", "Ni", "Ni", "Ni", "Ni", "N", "N", "N", "N", "N", "C", "C", "C", "C", "C", "C", "C", "C", "C", "C", "C", "C", "C", "C", "C", "C", "C", "C", "C", "C", "C", "C", "C", "C", "C", "C", "C", "C", "C", "C", "C", "C", "C", "C", "C", "C", "C", "C", "C", "C", "C", "C", "C", "C", "C", "C", "C", "C", "C", "C", "C", "C", "C", "C", "C", "C", "C", "C", "C", "C", "C", "C", "C", "C", "C", "C", "C", "C", "C", "C", "C", "C", "C", "C", "C", "C", "C", "C", "C", "C", "N", "N", "N", "N", "N", "Ni", "Ni", "Ni", "Ni", "W", "Ni", "W", "Ni", "Ni", "Ni", "Ni", "Ni", "W", "Ni", "Ni", "Ni", "Ni", "W", "Ni", "Ni", "Ni", "Ni", "W", "Ni", "Ni"], "cartesian_positions_angstrom": [[-1.246, 3.671, -12.797], [-2.5, 1.449, -12.796], [-3.779, -0.707, -12.799], [-5.036, 1.479, -12.77], [-6.282, -0.697, -12.753], [-2.532, 2.904, -10.938], [-5.05, -1.457, -10.707], [0.001, 2.908, -10.703], [-3.794, 0.723, -10.688], [-1.279, 0.719, -10.671], [-1.261, 0.719, -8.501], [-0.003, 2.902, -8.503], [-2.525, 2.9, -8.48], [-5.041, -1.448, -8.477], [-3.782, 0.716, -8.487], [-6.29, -0.731, -7.957], [-5.042, 1.455, -7.967], [-2.529, 1.453, -7.958], [-1.252, 3.633, -7.962], [-3.783, -0.728, -7.95], [-0.001, 1.453, -6.425], [-5.042, 1.451, -6.426], [-2.522, 1.454, -6.422], [-1.259, 3.636, -6.429], [-3.775, -0.731, -6.423], [-5.033, -0.002, -5.912], [-3.782, 2.178, -5.906], [-0.004, 0.002, -5.91], [-1.258, 2.18, -5.913], [-2.519, -0.001, -5.912], [-5.036, -0.002, -4.366], [-3.774, 2.183, -4.365], [-1.265, 2.185, -4.369], [-6.294, -2.177, -4.366], [-2.514, -0.0, -4.37], [-5.034, -1.456, -3.854], [-2.52, 2.91, -3.849], [-3.774, 0.727, -3.858], [-0.003, 2.91, -3.858], [-1.259, 0.73, -3.855], [-5.036, -1.454, -2.313], [-2.518, 2.907, -2.313], [-3.777, 0.727, -2.313], [0.0, 2.907, -2.313], [-1.259, 0.727, -2.313], [-3.777, -0.727, -1.799], [-1.259, 3.634, -1.799], [-2.518, 1.454, -1.799], [-5.036, 1.454, -1.799], [0.0, 1.454, -1.799], [-3.777, -0.727, -0.257], [-1.259, 3.634, -0.257], [-2.518, 1.454, -0.257], [-5.036, 1.454, -0.257], [0.0, 1.454, -0.257], [-2.518, 0.0, 0.257], [0.0, 4.361, 0.257], [-1.259, 2.18, 0.257], [-3.777, 2.18, 0.257], [-5.036, 0.0, 0.257], [-2.518, 0.0, 1.799], [0.0, 4.361, 1.799], [-1.259, 2.18, 1.799], [-3.777, 2.18, 1.799], [-5.036, 0.0, 1.799], [-1.259, 0.727, 2.313], [-5.036, -1.454, 2.313], [0.0, 2.907, 2.313], [-2.518, 2.907, 2.313], [-3.777, 0.727, 2.313], [-1.258, 0.727, 3.856], [-5.034, -1.45, 3.852], [-0.0, 2.908, 3.856], [-2.52, 2.907, 3.853], [-3.778, 0.729, 3.856], [-1.261, 3.633, 4.368], [-2.518, 1.455, 4.366], [-5.037, 1.459, 4.37], [-3.776, -0.724, 4.367], [-6.291, -0.727, 4.367], [-2.516, 1.454, 5.908], [-5.034, 1.457, 5.914], [-1.258, 3.632, 5.909], [-3.773, -0.725, 5.908], [-6.292, -0.727, 5.912], [-3.772, 2.184, 6.423], [-6.297, 2.178, 6.428], [-5.032, 0.004, 6.425], [-1.256, 2.179, 6.426], [-2.514, 0.002, 6.426], [-3.769, 2.183, 7.95], [-5.027, -0.0, 7.96], [-0.005, 0.001, 7.962], [-2.516, 0.004, 7.964], [-1.267, 2.183, 7.958], [-2.517, 2.904, 8.481], [-3.772, 0.734, 8.489], [-5.03, -1.444, 8.478], [-6.294, 0.735, 8.51], [-1.256, 0.731, 8.498], [-6.276, 0.739, 10.661], [-3.761, 0.734, 10.682], [-2.505, 2.913, 10.701], [-1.261, 0.729, 10.697], [-5.023, -1.446, 10.932], [-1.273, 2.157, 12.745], [-2.52, -0.019, 12.763], [-3.776, 2.167, 12.792], [-5.056, 0.01, 12.788], [-0.015, 4.329, 12.789], [-3.83, -0.76, 14.839], [-5.089, 1.427, 14.85], [-0.06, 1.425, 14.856], [-1.321, 3.592, 14.83], [-2.569, 1.42, 14.834], [-1.336, 0.664, 16.902], [-2.607, 2.851, 16.895], [-3.863, 0.676, 16.903], [-5.12, -1.5, 16.91], [-0.096, 2.869, 16.903], [-5.157, -0.068, 18.971], [-0.111, 4.301, 18.976], [-1.372, 2.107, 18.949], [-2.637, -0.076, 18.955], [-3.897, 2.111, 18.966]]}}], "run_times": ["structure search with the learned potential PET-MAD, 8 runs (119 to 227 atoms): 1,064 to 2,246 s each on 16 vCPUs (AMD EPYC).", "r²SCAN relaxation in our DFT code, 2 runs (125 atoms): 161 to 413 s each on 16 vCPUs (AMD EPYC).", "r²SCAN single point in our DFT code, 2 runs (125 atoms): 518 to 661 s each on 16 vCPUs (AMD EPYC)."]}